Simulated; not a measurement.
{"formula": "SrS", "space_group": "Pm-3m", "property": "surface energy and band edges", "of": {"face": "(1 1 1)", "termination": "half a plane of S, with Sr at 1.05 Å beneath it as cut"}, "method": {"name": "r²SCAN on a slab, with HSE06 for the band edges that are marked so", "program": "dft", "known_error": "In our tests on ten faces, ionisation energies were on average 0.4 eV off in HSE06 and 0.8 in r²SCAN, and up to 1.1 and 1.7 too low (MgO), and seven faces' affinities 0.3 and 0.4 eV off on average, and up to 0.9 and 1.2; the surface energy is untested."}, "notes": ["The cut leaves half of one plane on each side, and a face that ends in a whole plane can have very different values.", "The cut breaks 26.0 Sr–S (3.16 Å) bonds per nm², for the two new faces together.", "The slab is bare and stoichiometric. A learned potential (PET-OMat) chose its cut and starting positions, from which r²SCAN relaxed it, with its middle held. A reconstruction may have been missed.", "The remaining notes are on the crystal's structure and ground state.", "A real form can lie above another if it is made at high pressure or temperature. DFT can also misrank two forms, as r²SCAN puts rutile above anatase, and hcp Co above bcc.", "The gap in r²SCAN is typically 20 to 30% too narrow, by our tests."], "structure": {"cell": {"a": 3.652}, "sites": [["Sr", "1a", 0, 0, 0], ["S", "1b", 0.5, 0.5, 0.5]], "relaxed_in": "r²SCAN", "starting_structure": "a calculated one from the Materials Project", "slab": {"atoms": 40, "thickness_A": 21.1, "surface_cell": {"a": 5.16, "b": 8.95, "gamma": 90.0}}}, "values": {"surface_energy_J_per_m2": 0.57, "ionisation_energy_eV": 4.51, "electron_affinity_eV": 2.3, "ionisation_energy_hse06_eV": 4.82, "electron_affinity_hse06_eV": 2.08, "gap_at_face_eV": 2.21, "tensile_surface_stress_averaged_over_directions_N_per_m": 0.5, "outer_atoms_move_out_from_slab_middle_A": {"S": -0.06}}, "ground_state": {"method": "r²SCAN", "program": "dft", "energy_above_hull_meV_per_atom": 302, "magnetic_order": "none"}, "notes_on_the_results": {"notes": ["Another cut of this face gives 0.54 J/m².", "The remaining notes are on the crystal's structure and ground state.", "The crystal lies 302 meV per atom above another structure of this formula, a measured one (COD 7101265) in space group Fm-3m."]}, "run_times": {"this_property": ["The learned potential PET-OMat, first guess at the structure, which DFT may not use (2 atoms): 9 s on 4 vCPUs (Intel Xeon).", "The learned potential PET-OMat, screening and relaxations of candidate slabs, 3 runs (at most 128 atoms): from 16 s (1 face) to 1.9 min (7 faces) on 16 vCPUs (Intel Xeon), summing to 3.3 min.", "r²SCAN relaxation in a fixed cell, 7 runs (cell with vacuum): from 8 s (20 atoms, 12 k-points, 5 steps) to 42 s (40 atoms, 8 k-points, 5 steps) on 16 vCPUs (AMD EPYC), summing to 2.1 min.", "r²SCAN relaxation in a fixed cell (12 atoms, 20 k-points, cell with vacuum, 4 steps): 31 s on 4 vCPUs (AMD EPYC).", "r²SCAN single point, 10 runs: from 4 s (2 atoms, 240 k-points) to 25 s (20 atoms, 16 k-points, cell with vacuum) on 4 vCPUs (AMD EPYC), summing to 2.1 min.", "r²SCAN single point, 5 runs (cell with vacuum): from 9 s (28 atoms, 12 k-points) to 20 s (40 atoms, 12 k-points) on 16 vCPUs (AMD EPYC), summing to 71 s.", "r²SCAN single point with band energies, 4 runs (cell with vacuum): from 8 s (16 atoms, 24 k-points, bands at 33 k-points) to 47 s (40 atoms, 12 k-points, bands at 22 k-points) on 16 vCPUs (AMD EPYC), summing to 2.0 min.", "r²SCAN single point with band energies, 2 runs (2 atoms, bands at 1 k-point): 2 s (128 k-points) and 6 s (256 k-points) on 4 vCPUs (AMD EPYC).", "HSE06 single point, 5 runs: from 6 s (2 atoms, 256 k-points) to 39 s (28 atoms, 6 k-points, cell with vacuum) on 16 vCPUs (AMD EPYC), summing to 1.8 min.", "Together these used 3.0 vCPU-hours.", "These runs were for 4 cuts of its faces together."]}}